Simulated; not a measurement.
{"material": "amorphous SiO₂/largely crystalline HfO₂ with an oxide layer of 50% Mg and 50% Sm", "family": "dipole layers between amorphous silica and largely crystalline hafnia", "design": {"dopant": "Mg", "codopant": "Sm", "share": 50}, "added_cations_1e14_per_cm2": {"Mg": 3.63, "Sm": 3.63}, "method": "Learned potentials made this structure. NEP89 quenched the two films, and PET-MAD relaxed them, and then, with every mass set to 25 u, melted the middle of the stack at 5000 K, held it at 3200 K for 4.5 ps, cooled it to 1400 K in 9 ps and then to 100 K, and relaxed it. r²SCAN in our DFT code at 500 eV (PAW, Γ point, dipole correction) then relaxed it for up to 12 steps, towards 0.12 eV/Å. Atoms tagged 0 stayed where the potentials put them, and those tagged 2 moved as one body. The undoped stacks' and crystalline oxides' values were calculated beforehand in our DFT code, with the same PAW files. A threshold shift is the vacuum step of a blank, which is the same stack with a layer of HfO₂, less this stack's. The learned potential is poor for open 4f shells, so it melted Y in place of Sm, and only the DFT relaxation tells the two apart. There Sm is trivalent, with its 4f electrons held in the core, so their levels are left out of the gap.", "check_against_measurements": "This method missed its check: for six elements, differences between mean shifts were 0.32 V off, where 0.25 was allowed and predicting no change gives 0.44. That supports a large change's direction, and not its size. The other quantities are unchecked. No measured shift was compared for Sm.", "limits": "There is no silicon channel, gate metal or fixed charge, and the layer was put at the interface by hand. The potentials have no explicit long-range electrostatics. PET-MAD's energies favour large dipoles more than r²SCAN's do, so it probably exaggerates differences between layers. The slab's free faces can set its gap. The melt's height is fixed by an assumed volume for each oxide, which the added thickness mostly repeats.", "note": "This is one small glass. Its step scatters from glass to glass by 0.6 to 1.2 V, depending on the layer, so only the mean of many is a prediction. A state's shares are as our DFT code divides it among the atoms, and another division would give other shares.", "caution": "Some of these results are doubtful; see the notes after them.", "zero_of_the_shifts": "The blank only adds HfO₂ to HfO₂, which should shift nothing, yet its vacuum step lies 0.26 ± 0.05 V from that of the stack with no layer, for an unknown cause. So the zero of these shifts is unsure by about that much, and those from the blank were mostly more negative than the measured ones.", "threshold_shift_of_all_cells_V": {"mean": -0.436, "standard_error": 0.072, "cells": 128, "mean_from_the_stack_with_no_layer": -0.172}, "r2SCAN": {"vacuum_step_hafnia_less_silica_eV": -1.415, "slab_gap_eV": 4.104, "highest_filled_state_shares": {"O": 0.95, "Si": 0.01, "Hf": 0.01, "Sm": 0.01, "Mg": 0.01}, "lowest_empty_state_shares": {"O": 0.43, "Si": 0.0, "Hf": 0.56, "Sm": 0.01, "Mg": 0.0}, "threshold_shift_V": 0.05, "largest_force_left_eV_per_angstrom": 0.083, "dopants": {"Mg": {"effective_coordination_number": 3.98, "oxygen_bond_angstrom": 2.005, "share_of_its_oxygens_on_Si": 0.82, "share_of_its_oxygens_on_Hf": 0.27}, "Sm": {"effective_coordination_number": 5.08, "oxygen_bond_angstrom": 2.305, "share_of_its_oxygens_on_Si": 0.43, "share_of_its_oxygens_on_Hf": 0.67}}, "Si_O_Si_bridges": 40, "oxygens_on_one_Si": 16, "O_O_bonds": 0}, "structure_from_the_learned_potentials": {"cell_angstrom": [10.5, 10.5, 29.0], "elements": "O O O O O Si Si O Si Si Si Si O O O O O O Si O O O Si O Si Si O Si Si O O O O O O Si O O O O Si O O O O Si Si Si O O O Si Si Si O O O O O O O Si O O O Si O O Si Si O O Hf O O O Hf Hf O O O O Hf O O Hf O O Hf O Hf O O O Hf O O O O O Hf Hf O O O O O O O Hf O O O O O O O Hf Hf Hf Hf O O O O O Hf O O Hf Hf O O Hf Hf O O Hf Hf O Hf Hf O O O O Sm Mg Sm O O O Mg O O Mg Sm O O Sm O Mg", "tags": "000111011101001011000011101100111010001100010100101011000010011110001111122112112121112111222211122221122222211211121122211122222212112112111221111111111111111111", "positions_angstrom": [[0.65, 7.372, 8.789], [7.923, 1.244, 9.018], [8.606, 9.774, 6.005], [8.265, 5.082, 13.74], [2.078, 2.817, 10.397], [7.453, 7.191, 10.134], [7.054, 9.508, 6.448], [4.384, 9.723, 11.877], [8.526, 2.715, 9.398], [4.912, 8.16, 11.538], [3.577, 5.791, 7.38], [6.319, 7.685, 14.242], [9.646, 9.429, 8.312], [1.666, 3.479, 5.453], [8.814, 8.034, 10.211], [0.365, 2.667, 7.551], [10.048, 6.691, 12.621], [1.533, 6.046, 11.025], [6.63, 6.561, 7.183], [2.725, 1.775, 7.074], [2.504, 6.864, 6.781], [7.392, 6.573, 8.628], [3.137, 3.13, 11.595], [10.059, 2.274, 9.9], [5.331, 2.472, 15.481], [6.426, 0.661, 8.755], [5.552, 0.455, 10.05], [0.051, 3.486, 15.158], [10.016, 9.482, 6.744], [9.395, 3.806, 5.68], [7.663, 6.152, 11.382], [6.197, 8.132, 10.548], [4.239, 1.948, 11.681], [0.58, 0.2, 6.561], [5.849, 1.603, 16.841], [1.262, 1.297, 7.564], [8.175, 3.65, 7.993], [7.003, 2.709, 5.754], [7.904, 3.324, 10.746], [3.8, 7.239, 10.776], [0.353, 3.848, 6.404], [1.536, 0.612, 8.993], [5.041, 6.431, 7.472], [4.1, 3.389, 16.065], [3.737, 4.37, 6.634], [0.877, 7.276, 11.839], [5.783, 1.675, 6.063], [3.136, 2.977, 6.069], [8.462, 1.522, 18.214], [4.432, 2.27, 5.336], [8.792, 6.377, 17.675], [7.929, 3.869, 6.407], [3.027, 5.824, 10.408], [0.995, 1.601, 10.258], [6.676, 9.743, 8.02], [6.801, 7.912, 6.278], [5.627, 1.62, 7.698], [6.175, 0.134, 5.621], [5.277, 7.556, 12.995], [0.434, 5.36, 7.021], [0.163, 8.031, 6.328], [10.187, 8.455, 9.503], [1.048, 0.778, 11.635], [3.762, 4.596, 11.18], [6.321, 9.144, 14.974], [0.928, 6.899, 7.234], [2.892, 5.455, 8.811], [7.207, 5.324, 6.296], [5.292, 0.723, 11.619], [8.447, 6.358, 12.796], [2.428, 3.207, 13.031], [0.61, 8.613, 10.888], [10.236, 2.538, 18.26], [1.473, 0.08, 21.651], [10.217, 8.185, 23.661], [1.348, 9.247, 17.681], [1.49, 0.11, 15.991], [3.22, 1.497, 22.135], [1.946, 0.165, 14.096], [1.3, 2.454, 15.492], [6.721, 0.127, 23.606], [6.856, 9.194, 19.886], [10.218, 6.745, 22.138], [3.284, 1.221, 19.749], [3.196, 8.908, 15.764], [8.476, 5.528, 19.438], [4.968, 7.86, 21.848], [3.211, 9.084, 19.676], [1.494, 10.331, 19.492], [4.804, 3.399, 18.875], [4.969, 9.333, 23.236], [8.48, 5.331, 21.652], [3.219, 0.128, 23.607], [8.466, 7.857, 21.85], [3.198, 2.378, 18.015], [5.062, 9.522, 17.726], [4.755, 6.311, 17.779], [6.715, 8.186, 23.664], [4.969, 2.611, 21.844], [6.721, 5.376, 23.607], [4.97, 4.083, 23.235], [1.327, 5.354, 19.48], [1.252, 1.254, 17.964], [10.222, 5.376, 23.611], [3.22, 5.378, 23.609], [3.22, 8.187, 23.662], [8.48, 0.08, 21.652], [1.472, 5.33, 21.652], [10.222, 0.125, 23.609], [10.238, 7.877, 17.95], [7.27, 4.293, 18.262], [8.47, 2.608, 21.849], [3.189, 6.124, 19.977], [6.501, 1.228, 19.966], [1.386, 6.576, 17.927], [1.469, 7.858, 21.851], [8.645, 9.232, 17.693], [4.7, 10.148, 15.853], [3.218, 6.748, 22.136], [6.717, 6.747, 22.138], [1.47, 9.333, 23.237], [6.246, 6.496, 15.278], [6.704, 6.31, 20.033], [9.976, 4.101, 19.461], [4.974, 0.084, 21.651], [10.221, 2.936, 23.659], [8.47, 9.332, 23.237], [6.718, 2.937, 23.66], [1.472, 2.608, 21.847], [1.472, 4.082, 23.236], [8.512, 10.252, 19.477], [3.222, 2.936, 23.661], [10.225, 7.889, 15.834], [5.012, 5.379, 19.386], [6.719, 1.498, 22.136], [10.196, 6.614, 19.948], [10.279, 1.279, 20.004], [8.473, 4.082, 23.236], [5.079, 9.97, 19.666], [10.257, 9.203, 19.671], [6.646, 2.425, 18.422], [10.221, 1.495, 22.135], [4.971, 5.333, 21.65], [1.774, 3.72, 18.385], [10.054, 0.336, 15.635], [4.874, 1.245, 14.563], [7.646, 5.101, 16.032], [0.722, 6.828, 14.57], [7.805, 2.908, 12.862], [9.563, 3.597, 16.462], [1.737, 7.833, 13.07], [9.862, 2.82, 13.812], [1.055, 1.746, 13.393], [0.894, 4.894, 14.905], [3.296, 0.874, 16.735], [2.637, 3.805, 14.855], [8.652, 9.348, 15.552], [7.873, 7.701, 13.586], [6.609, 3.319, 14.954], [3.273, 7.874, 17.752], [6.628, 1.051, 12.415], [2.154, 9.757, 12.453]]}, "structure_after_r2SCAN": {"cell_angstrom": [10.5, 10.5, 29.0], "elements": "O O O O O Si Si O Si Si Si Si O O O O O O Si O O O Si O Si Si O Si Si O O O O O O Si O O O O Si O O O O Si Si Si O O O Si Si Si O O O O O O O Si O O O Si O O Si Si O O Hf O O O Hf Hf O O O O Hf O O Hf O O Hf O Hf O O O Hf O O O O O Hf Hf O O O O O O O Hf O O O O O O O Hf Hf Hf Hf O O O O O Hf O O Hf Hf O O Hf Hf O O Hf Hf O Hf Hf O O O O Sm Mg Sm O O O Mg O O Mg Sm O O Sm O Mg", "tags": "000111011101001011000011101100111010001100010100101011000010011110001111122112112121112111222211122221122222211211121122211122222212112112111221111111111111111111", "positions_angstrom": [[0.65, 7.372, 8.789], [7.923, 1.244, 9.018], [8.606, 9.774, 6.005], [8.031, 5.036, 13.691], [2.047, 2.816, 10.359], [7.37, 7.218, 10.107], [7.054, 9.508, 6.448], [4.219, 9.716, 11.749], [8.494, 2.729, 9.37], [4.738, 8.174, 11.362], [3.577, 5.791, 7.38], [5.993, 7.604, 14.043], [9.646, 9.429, 8.312], [1.666, 3.479, 5.453], [8.743, 8.051, 10.2], [0.365, 2.667, 7.551], [9.844, 6.624, 12.563], [1.392, 5.959, 10.991], [6.63, 6.561, 7.183], [2.725, 1.775, 7.074], [2.504, 6.864, 6.781], [7.392, 6.573, 8.628], [3.082, 3.138, 11.572], [10.024, 2.325, 9.885], [4.937, 2.241, 15.255], [6.426, 0.661, 8.755], [5.513, 0.46, 10.022], [-0.204, 3.409, 15.068], [10.016, 9.482, 6.744], [9.395, 3.806, 5.68], [7.512, 6.131, 11.308], [6.073, 8.136, 10.439], [4.247, 2.013, 11.62], [0.58, 0.2, 6.561], [5.542, 1.319, 16.535], [1.262, 1.297, 7.564], [8.175, 3.65, 7.993], [7.003, 2.709, 5.754], [7.78, 3.336, 10.659], [3.59, 7.3, 10.621], [0.353, 3.848, 6.404], [1.536, 0.612, 8.993], [5.041, 6.431, 7.472], [3.775, 3.155, 15.976], [3.737, 4.37, 6.634], [0.719, 7.16, 11.83], [5.783, 1.675, 6.063], [3.136, 2.977, 6.069], [8.024, 1.271, 18.007], [4.432, 2.27, 5.336], [8.321, 6.186, 17.525], [7.929, 3.869, 6.407], [2.911, 5.82, 10.392], [0.949, 1.619, 10.223], [6.676, 9.743, 8.02], [6.801, 7.912, 6.278], [5.627, 1.62, 7.698], [6.175, 0.134, 5.621], [5.019, 7.45, 12.771], [0.434, 5.36, 7.021], [0.163, 8.031, 6.328], [10.139, 8.429, 9.498], [0.944, 0.769, 11.574], [3.67, 4.637, 11.211], [5.907, 9.062, 14.743], [0.928, 6.899, 7.234], [2.892, 5.455, 8.811], [7.207, 5.324, 6.296], [5.165, 0.673, 11.585], [8.244, 6.302, 12.743], [2.328, 3.148, 12.987], [0.53, 8.554, 10.915], [9.79, 2.284, 18.037], [1.001, -0.206, 21.445], [9.746, 7.899, 23.455], [0.933, 9.004, 17.529], [1.071, -0.13, 15.888], [2.748, 1.21, 21.928], [1.57, -0.008, 14.012], [1.054, 2.394, 15.418], [6.25, -0.16, 23.4], [6.416, 8.9, 19.686], [9.746, 6.459, 21.931], [2.79, 0.977, 19.582], [2.789, 8.637, 15.566], [8.028, 5.27, 19.266], [4.497, 7.573, 21.641], [2.788, 8.827, 19.5], [1.065, 10.08, 19.315], [4.369, 3.053, 18.704], [4.498, 9.046, 23.03], [8.009, 5.045, 21.445], [2.748, -0.159, 23.401], [7.995, 7.571, 21.643], [2.733, 2.144, 17.823], [4.659, 9.312, 17.512], [4.409, 5.901, 17.547], [6.244, 7.899, 23.458], [4.497, 2.324, 21.638], [6.249, 5.089, 23.4], [4.498, 3.796, 23.028], [0.859, 5.101, 19.27], [0.829, 1.015, 17.798], [9.751, 5.09, 23.405], [2.748, 5.091, 23.403], [2.749, 7.901, 23.456], [8.009, -0.207, 21.445], [1.0, 5.043, 21.446], [9.75, -0.161, 23.403], [9.78, 7.668, 17.776], [6.831, 3.998, 18.14], [7.998, 2.322, 21.643], [2.752, 5.847, 19.726], [6.061, 0.935, 19.738], [0.888, 6.313, 17.71], [0.997, 7.572, 21.644], [8.19, 9.015, 17.52], [4.249, 9.936, 15.64], [2.746, 6.461, 21.93], [6.245, 6.46, 21.931], [0.998, 9.046, 23.03], [5.802, 6.428, 15.066], [6.233, 6.022, 19.841], [9.524, 3.847, 19.241], [4.503, -0.203, 21.445], [9.75, 2.649, 23.452], [7.998, 9.045, 23.03], [6.246, 2.65, 23.454], [1.001, 2.322, 21.641], [1.0, 3.795, 23.03], [8.059, 10.012, 19.288], [2.75, 2.65, 23.454], [9.851, 7.835, 15.668], [4.584, 5.03, 19.199], [6.247, 1.212, 21.929], [9.739, 6.357, 19.767], [9.816, 1.019, 19.801], [8.001, 3.795, 23.03], [4.662, 9.695, 19.466], [9.802, 8.95, 19.486], [6.205, 2.133, 18.187], [9.749, 1.208, 21.928], [4.499, 5.046, 21.444], [1.327, 3.483, 18.204], [9.681, 0.368, 15.598], [4.388, 1.052, 14.336], [7.149, 4.965, 15.904], [0.511, 6.771, 14.554], [7.612, 2.816, 12.776], [9.222, 3.442, 16.301], [1.562, 7.696, 13.069], [9.707, 2.758, 13.68], [0.931, 1.702, 13.338], [0.623, 4.833, 14.856], [2.885, 0.625, 16.579], [2.368, 3.779, 14.803], [8.228, 9.348, 15.358], [7.592, 7.63, 13.494], [6.164, 3.151, 14.714], [2.888, 7.547, 17.568], [6.497, 0.851, 12.437], [1.856, 9.642, 12.345]]}, "notes_on_the_results": {"known_limit": "Where our DFT code holds a lanthanide's 4f shell in the core, it uses pslibrary's PAW files with an added f projector. That projector was set by agreement with VASP, so a repeat in VASP isn't wholly independent. "}, "run_times": ["melt and quench of 2 cells with the learned potential PET-MAD, 64 runs (162 atoms): 2,073 to 5,385 s each on 4 vCPUs (AMD EPYC, Intel Xeon).", "r²SCAN relaxation in our DFT code, 128 runs (162 atoms): 126 to 837 s each on 16 vCPUs (AMD EPYC, Intel Xeon).", "HSE06 single point in our DFT code, 4 runs (162 atoms): 454 to 574 s each on 16 vCPUs (AMD EPYC)."]}